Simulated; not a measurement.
{"material": "Pd(111) on Li₂O(110) (antifluorite structure)", "family": "metal films on oxides and halides", "design": {"metal": "Pd(111)", "substrate": "Li2O(110)"}, "interface": "Pd(111) on Li₂O(110) (antifluorite structure)", "metal_structure": "fcc", "model": "A clean film on a clean face, at 0 K. It is strained to a common cell with at least six of its atoms to a layer, and never to a smaller one or a multiple of that, even where the two lattices match, so it usually meets the face at many different sites. The work of adhesion is the work to part them, or twice the metal's surface energy if that is less. The contact angle follows from it by the Young–Dupré equation.", "method": "r²SCAN+rVV10 with PAW at 450 eV, in the DFT code. The learned potential PET-MAD searched for the face's reconstruction and the film's placing, and DFT relaxed the lowest that it found, with the ceramic's lower half held and the film's outer layers rigid. There is no dipole correction. Each material's crystal and surface energy, and an insulator's band edges, were calculated once beforehand, and aren't among this design's timed runs.", "check_against_measurements": {"summary": "The work of adhesion was compared with published wetting, mostly read at second hand (Harding 1970, Ogino 1973, Li 1992, Gladkikh 2015, and others). Nearly all is of liquid drops, whose works were divided by 0.78, the median ratio of the liquids' measured tensions to the calculated surface energies. On 46 pairs, changes were 0.73 J/m² off, against 0.84 for predicting none, but changes of substrate alone were no better than predicting none, and Fe, Co and Ni on silica came out about 1 J/m² too low. So the least change is supported only for a change of metal. A single contact angle, fitted to all pairs, does better, at 0.60. Pairs that reacted in the laboratory were left out, though some are allowed here, such as Ti on MgO. The angle was not scored, and the height and the barrier are unchecked. Three pairs that were found later, on Y₂O₃ and BaTiO₃, were missed by 0.4 to 0.6 J/m², and leave those figures nearly as they are. Only 16 of the listed crystals were compared, so the rest are unchecked, as are films of Sb, Bi and compounds.", "properties": {"work of adhesion": {"bar": "missed, with an error in a change of 0.73 J/m² where at most 0.45 was allowed, and 73% of signs right where 80% were needed", "least_change_taken_as_resolved": "0.8 J/m²"}}, "failed": {"a work of adhesion's change between two substrates": "an error in a change of 0.68 J/m², against a bar of 0.45 and 0.60 for predicting no change"}}, "known_limit": "The work to part is the strained film's, while the metal's surface energy is the unstrained one. The contact angle, the cap on the work of adhesion and any interface energy therefore mix the two, and may be biased where the strain changes the film's area by over 5%, as it does in this cell. The size of that bias wasn't calculated.", "work_of_adhesion_J_per_m2": 1.2, "work_to_part_J_per_m2": 1.2, "work_to_part_before_sides_relax_J_per_m2": 1.38, "work_to_part_by_PET_MAD_J_per_m2": 0.96, "given_back_as_sides_relax_J_per_m2": {"film": 0.11, "ceramic": 0.07}, "contact_angle_degrees": 111, "metal_surface_energy_J_per_m2": 1.89, "ceramic_surface_energy_mean_of_both_faces_J_per_m2": 1.21, "first_layer_above_highest_ceramic_atom_angstrom": 2.28, "first_layer_to_nearest_ceramic_atom": {"Pd–Li": {"least_angstrom": 2.49, "mean_angstrom": 2.58, "film_atoms": 12, "film_atoms_near_the_least": 12, "near_means_within_angstrom": 0.35}, "Pd–O": {"least_angstrom": 2.29, "mean_angstrom": 2.88, "film_atoms": 12, "film_atoms_near_the_least": 4, "near_means_within_angstrom": 0.35}}, "in_the_top_angstrom_of_a_cell_of_the_bare_face": "2 Li and 1 O", "area_angstrom2": 73.6, "film_principal_strains": [-0.0231, -0.0429], "angle_as_laid_between_film_shortest_in_plane_bond_and_face_shortest_repeat_degrees": 25.2, "k_mesh": [4, 3, 1], "electron_barrier_with_HSE06_edges_eV": 4.15, "ceramic_HSE06_gap_on_its_mesh_eV": 6.67, "barrier_range_over_the_middle_atoms_eV": 0.26, "barrier_definition": "The bulk's HSE06 conduction edge, lined up on the electrostatic potential at the slab's middle atoms, less the slab's r²SCAN+rVV10 Fermi level. The range is the span of those atoms' line-ups. That span is between single sites of a thin, relaxed slab, and isn't the mean's error. In 173 test designs the innermost atoms alone moved the mean by at most about 0.25 eV.", "bulk_HSE06_and_r2SCAN_edges_seconds_on_16_CPUs": 6, "structure_relaxed_by_PET_MAD": {"cell_angstrom": [[-6.452, 4.562, 0.0], [-3.226, -9.124, 0.0], [0.0, 0.0, 28.332]], "elements": ["Li", "Li", "Li", "Li", "Li", "Li", "Li", "Li", "Li", "Li", "O", "O", "O", "O", "O", "Li", "Li", "Li", "Li", "Li", "O", "O", "O", "O", "O", "Li", "Li", "Li", "Li", "Li", "Li", "Li", "Li", "Li", "Li", "Li", "Li", "Li", "Li", "Li", "O", "O", "O", "O", "O", "Li", "Li", "Li", "Li", "Li", "Li", "Li", "Li", "Li", "Li", "O", "O", "O", "O", "O", "Li", "Li", "Li", "Li", "Li", "Li", "Li", "Li", "Li", "Li", "O", "O", "O", "O", "O", "Li", "Li", "Li", "Li", "Li", "O", "O", "O", "O", "O", "Li", "Li", "Li", "Li", "Li", "Pd", "Pd", "Pd", "Pd", "Pd", "Pd", "Pd", "Pd", "Pd", "Pd", "Pd", "Pd", "Pd", "Pd", "Pd", "Pd", "Pd", "Pd", "Pd", "Pd", "Pd", "Pd", "Pd", "Pd", "Pd", "Pd", "Pd", "Pd", "Pd", "Pd", "Pd", "Pd", "Pd", "Pd", "Pd", "Pd", "Pd", "Pd", "Pd", "Pd", "Pd", "Pd", "Pd", "Pd", "Pd", "Pd", "Pd", "Pd"], "positions_angstrom": [[-4.838, -3.535, 5.5], [-4.838, 1.026, 5.5], [-1.612, -3.535, 5.5], [-1.612, 1.026, 5.5], [-8.064, -3.535, 5.5], [-4.839, -1.032, 5.501], [-8.065, -5.594, 5.501], [-1.613, -1.032, 5.501], [-4.839, -5.594, 5.501], [-8.065, -1.032, 5.501], [-6.45, -4.565, 5.582], [-6.45, -0.003, 5.582], [-3.225, -4.565, 5.582], [-3.225, -0.003, 5.582], [-6.45, 4.559, 5.582], [-6.452, -1.145, 7.095], [-6.452, 3.417, 7.095], [-3.227, -1.145, 7.095], [-6.452, -5.706, 7.095], [-3.227, -5.706, 7.095], [-4.839, -2.283, 7.055], [-4.839, 2.279, 7.055], [-1.613, -2.283, 7.055], [-4.839, -6.845, 7.055], [-8.064, -2.283, 7.055], [-6.451, -3.422, 7.096], [-6.451, 1.14, 7.096], [-3.225, -3.422, 7.096], [-3.225, 1.14, 7.096], [-3.225, -7.984, 7.096], [-4.839, -3.421, 8.714], [-4.839, 1.14, 8.714], [-1.613, -3.421, 8.714], [-1.613, 1.14, 8.714], [-8.064, -3.421, 8.714], [-4.839, -1.14, 8.714], [-4.839, 3.421, 8.714], [-1.613, -1.14, 8.714], [-4.839, -5.702, 8.714], [-8.064, -1.14, 8.714], [-6.452, -4.562, 8.714], [-6.452, -0.0, 8.714], [-3.226, -4.562, 8.714], [-3.226, -0.0, 8.714], [0.0, 0.0, 8.714], [-6.45, -1.144, 10.329], [-6.451, 3.42, 10.326], [-3.233, -1.143, 10.33], [-6.446, -5.702, 10.315], [-3.221, -5.706, 10.312], [-6.448, -3.42, 10.33], [-6.455, 1.141, 10.325], [-3.214, -3.42, 10.329], [-3.226, 1.142, 10.313], [-3.23, -7.985, 10.318], [-4.832, -2.281, 10.337], [-4.834, 2.276, 10.33], [-1.612, -2.286, 10.335], [-4.836, -6.844, 10.298], [-8.065, -2.278, 10.334], [-4.816, -3.439, 11.938], [-4.827, 1.139, 11.927], [-1.595, -3.447, 11.963], [-4.848, -8.003, 11.906], [-8.08, -3.457, 11.934], [-4.846, -1.118, 11.959], [-8.05, -5.667, 11.928], [-1.612, -1.134, 11.934], [-4.827, -5.701, 11.898], [-8.082, -1.143, 11.941], [-6.431, -4.554, 11.949], [-6.447, -0.004, 11.988], [-3.21, -4.558, 11.996], [-3.235, -0.014, 11.987], [-9.685, -4.571, 11.954], [-6.507, -1.203, 13.578], [-6.466, 3.404, 13.544], [-3.217, -1.198, 13.604], [-6.373, -5.767, 13.552], [-3.274, -5.767, 13.59], [-4.865, -2.265, 13.513], [-4.821, 2.365, 13.483], [-1.556, -2.296, 13.51], [-4.848, -6.854, 13.39], [-8.07, -2.368, 13.495], [-6.415, -3.408, 13.526], [-6.388, 1.196, 13.584], [-3.2, -3.372, 13.628], [-3.215, 1.202, 13.574], [-3.299, -7.917, 13.582], [-8.372, -8.542, 15.903], [-10.607, -7.004, 15.738], [-10.802, -9.657, 15.903], [-11.074, -12.299, 15.622], [-8.09, -5.915, 15.607], [-12.664, -5.452, 16.072], [-12.947, -8.171, 16.096], [-13.215, -10.815, 16.058], [-10.248, -4.358, 15.971], [-8.568, -11.196, 15.697], [-15.337, -9.281, 15.894], [-12.367, -2.808, 15.991], [-7.523, -7.29, 18.235], [-9.668, -5.804, 18.181], [-9.946, -8.431, 18.209], [-10.203, -11.119, 18.146], [-10.528, -13.764, 18.04], [-11.81, -4.239, 18.329], [-12.08, -6.904, 18.322], [-12.343, -9.583, 18.334], [-12.612, -12.247, 18.29], [-14.268, -5.401, 18.253], [-14.538, -8.05, 18.282], [-14.793, -10.691, 18.321], [-6.644, -6.048, 20.585], [-8.795, -4.528, 20.585], [-9.064, -7.189, 20.585], [-9.332, -9.85, 20.585], [-9.601, -12.511, 20.585], [-10.945, -3.007, 20.585], [-11.214, -5.668, 20.585], [-11.483, -8.329, 20.585], [-11.752, -10.99, 20.585], [-13.365, -4.148, 20.585], [-13.634, -6.809, 20.585], [-13.902, -9.47, 20.585], [-8.436, -8.583, 22.832], [-10.587, -7.062, 22.832], [-10.856, -9.723, 22.832], [-11.125, -12.384, 22.832], [-8.168, -5.922, 22.832], [-12.738, -5.542, 22.832], [-13.006, -8.203, 22.832], [-13.275, -10.864, 22.832], [-10.318, -4.401, 22.832], [-8.705, -11.244, 22.832], [-15.426, -9.343, 22.832], [-12.469, -2.88, 22.832]]}, "structure_relaxed_by_DFT": {"cell_angstrom": [[-6.452, 4.562, 0.0], [-3.226, -9.124, 0.0], [0.0, 0.0, 28.332]], "elements": ["Li", "Li", "Li", "Li", "Li", "Li", "Li", "Li", "Li", "Li", "O", "O", "O", "O", "O", "Li", "Li", "Li", "Li", "Li", "O", "O", "O", "O", "O", "Li", "Li", "Li", "Li", "Li", "Li", "Li", "Li", "Li", "Li", "Li", "Li", "Li", "Li", "Li", "O", "O", "O", "O", "O", "Li", "Li", "Li", "Li", "Li", "Li", "Li", "Li", "Li", "Li", "O", "O", "O", "O", "O", "Li", "Li", "Li", "Li", "Li", "Li", "Li", "Li", "Li", "Li", "O", "O", "O", "O", "O", "Li", "Li", "Li", "Li", "Li", "O", "O", "O", "O", "O", "Li", "Li", "Li", "Li", "Li", "Pd", "Pd", "Pd", "Pd", "Pd", "Pd", "Pd", "Pd", "Pd", "Pd", "Pd", "Pd", "Pd", "Pd", "Pd", "Pd", "Pd", "Pd", "Pd", "Pd", "Pd", "Pd", "Pd", "Pd", "Pd", "Pd", "Pd", "Pd", "Pd", "Pd", "Pd", "Pd", "Pd", "Pd", "Pd", "Pd", "Pd", "Pd", "Pd", "Pd", "Pd", "Pd", "Pd", "Pd", "Pd", "Pd", "Pd", "Pd"], "positions_angstrom": [[-4.838, -3.535, 5.5], [-4.838, 1.026, 5.5], [-1.612, -3.535, 5.5], [-1.612, 1.026, 5.5], [-8.064, -3.535, 5.5], [-4.839, -1.032, 5.501], [-8.065, -5.594, 5.501], [-1.613, -1.032, 5.501], [-4.839, -5.594, 5.501], [-8.065, -1.032, 5.501], [-6.45, -4.565, 5.582], [-6.45, -0.003, 5.582], [-3.225, -4.565, 5.582], [-3.225, -0.003, 5.582], [-6.45, 4.559, 5.582], [-6.452, -1.145, 7.095], [-6.452, 3.417, 7.095], [-3.227, -1.145, 7.095], [-6.452, -5.706, 7.095], [-3.227, -5.706, 7.095], [-4.839, -2.283, 7.055], [-4.839, 2.279, 7.055], [-1.613, -2.283, 7.055], [-4.839, -6.845, 7.055], [-8.064, -2.283, 7.055], [-6.451, -3.422, 7.096], [-6.451, 1.14, 7.096], [-3.225, -3.422, 7.096], [-3.225, 1.14, 7.096], [-3.225, -7.984, 7.096], [-4.839, -3.421, 8.714], [-4.839, 1.14, 8.714], [-1.613, -3.421, 8.714], [-1.613, 1.14, 8.714], [-8.064, -3.421, 8.714], [-4.839, -1.14, 8.714], [-4.839, 3.421, 8.714], [-1.613, -1.14, 8.714], [-4.839, -5.702, 8.714], [-8.064, -1.14, 8.714], [-6.452, -4.562, 8.714], [-6.452, 0.0, 8.714], [-3.226, -4.562, 8.714], [-3.226, 0.0, 8.714], [0.0, 0.0, 8.714], [-6.451, -1.143, 10.33], [-6.452, 3.42, 10.326], [-3.231, -1.143, 10.329], [-6.447, -5.703, 10.318], [-3.221, -5.705, 10.318], [-6.449, -3.421, 10.328], [-6.451, 1.141, 10.326], [-3.215, -3.42, 10.328], [-3.227, 1.142, 10.318], [-3.229, -7.984, 10.32], [-4.835, -2.28, 10.329], [-4.837, 2.278, 10.328], [-1.613, -2.285, 10.327], [-4.837, -6.844, 10.299], [-8.065, -2.279, 10.33], [-4.822, -3.436, 11.928], [-4.83, 1.144, 11.937], [-1.593, -3.444, 11.949], [-4.847, -7.999, 11.91], [-8.077, -3.456, 11.934], [-4.847, -1.119, 11.948], [-8.053, -5.669, 11.931], [-1.615, -1.133, 11.931], [-4.826, -5.699, 11.906], [-8.075, -1.146, 11.945], [-6.435, -4.558, 11.945], [-6.448, -0.003, 11.986], [-3.211, -4.558, 11.988], [-3.237, -0.01, 11.982], [-9.686, -4.567, 11.95], [-6.486, -1.2, 13.568], [-6.476, 3.4, 13.536], [-3.225, -1.206, 13.581], [-6.385, -5.766, 13.542], [-3.253, -5.759, 13.587], [-4.861, -2.269, 13.486], [-4.831, 2.354, 13.481], [-1.571, -2.292, 13.48], [-4.846, -6.852, 13.392], [-8.063, -2.357, 13.486], [-6.409, -3.404, 13.518], [-6.409, 1.194, 13.574], [-3.205, -3.361, 13.58], [-3.218, 1.19, 13.573], [-3.287, -7.923, 13.568], [-8.382, -8.539, 15.897], [-10.609, -7.006, 15.759], [-10.809, -9.666, 15.888], [-11.086, -12.3, 15.616], [-8.097, -5.922, 15.609], [-12.676, -5.452, 16.039], [-12.951, -8.176, 16.052], [-13.225, -10.824, 16.044], [-10.251, -4.364, 15.95], [-8.583, -11.201, 15.722], [-15.347, -9.283, 15.876], [-12.376, -2.81, 15.984], [-7.528, -7.291, 18.215], [-9.67, -5.802, 18.158], [-9.948, -8.433, 18.184], [-10.208, -11.124, 18.12], [-10.532, -13.767, 17.995], [-11.812, -4.237, 18.294], [-12.081, -6.906, 18.285], [-12.343, -9.58, 18.294], [-12.617, -12.243, 18.262], [-14.269, -5.406, 18.234], [-14.536, -8.056, 18.251], [-14.797, -10.689, 18.296], [-6.647, -6.045, 20.549], [-8.798, -4.524, 20.549], [-9.066, -7.185, 20.549], [-9.335, -9.846, 20.549], [-9.604, -12.508, 20.549], [-10.948, -3.004, 20.549], [-11.217, -5.665, 20.549], [-11.486, -8.326, 20.549], [-11.755, -10.987, 20.549], [-13.368, -4.144, 20.549], [-13.636, -6.805, 20.549], [-13.905, -9.466, 20.549], [-8.439, -8.579, 22.796], [-10.59, -7.059, 22.796], [-10.859, -9.72, 22.796], [-11.127, -12.381, 22.796], [-8.171, -5.918, 22.796], [-12.74, -5.538, 22.796], [-13.009, -8.199, 22.796], [-13.278, -10.86, 22.796], [-10.321, -4.398, 22.796], [-8.708, -11.24, 22.796], [-15.428, -9.34, 22.796], [-12.472, -2.877, 22.796]]}, "run_times": ["search of a film's placings with PET-MAD (138 atoms): 102 s on 16 vCPUs (AMD EPYC).", "r²SCAN+rVV10 relaxation of a slab, 5 runs (48 to 138 atoms): 59 to 367 s each on 16 vCPUs (AMD EPYC, Intel Xeon).", "r²SCAN+rVV10 levels of a slab (138 atoms): 136 s on 16 vCPUs (Intel Xeon)."]}